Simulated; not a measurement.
{"formula": "CoNiAs4", "space_group": "P2/m", "property": "orbital make-up of the electronic states", "method": {"name": "r²SCAN, with Löwdin's projections of the states", "program": "our DFT code", "known_error": "In our tests on 61 crystals, our DFT code and VASP agreed within 0.05 eV on a centre and 1 point on a share nine times in ten, but another choice of orbitals often changes a share by 10 to 60% of itself, and typically moves a centre by 0.1 eV, or by 0.3 for an early metal's d and 0.7 for a metal's p."}, "notes": ["Our DFT code projects the states on free atoms' orbitals, made orthogonal by Löwdin's method, and our own script averages over energy, so counts and shares are approximate.", "A shell's centre is the mean energy of the middle 80% of its filled states, over all its element's atoms, and its marks are the means around their 10% and 90% points. Its count includes its share of the bonds, so a formally empty shell has one too.", "Energies are from the Fermi level, and states are counted down to −12 eV, or −17 for As 4s and As 4p. A shell may have gaps between its marks, so its centre is a mean and needn't be a level. Weight in a distant band can pull a mark far out, and the centre too.", "Densities of states are of both spins, and are converged to about 5%, except beside narrow peaks and in dips. Those at the Fermi level are averaged over about 0.1 eV, so beside a steep edge they take in its tail.", "The rest of the states lies in shells that aren't named, such as most elements' outer s, or in no orbital, as between the atoms. Most metals' empty p shells aren't projected on, so their neighbours' counts and shares take in part of that weight.", "The remaining notes are on the crystal's structure and ground state.", "r²SCAN puts the magnetic metals Cr, Fe and Co too low in energy beside many of their compounds, so one that has been made can seem unstable, most of all where that element is among its competing phases."], "values": {"filled_shells": {"Co 3d": {"electrons_per_atom": 7.9, "centre_eV": -2.0, "lower_mark_eV": -4.0, "upper_mark_eV": -0.9}, "Ni 3d": {"electrons_per_atom": 8.7, "centre_eV": -2.81, "lower_mark_eV": -4.3, "upper_mark_eV": -1.7}, "As 4s": {"electrons_per_atom": 1.7, "centre_eV": -11.16, "lower_mark_eV": -13.5, "upper_mark_eV": -6.4}, "As 4p": {"electrons_per_atom": 3.4, "centre_eV": -3.67, "lower_mark_eV": -7.8, "upper_mark_eV": -1.1}}, "states_at_the_fermi_level_per_eV_per_atom": 0.2, "mean_states_per_eV_per_atom_in_ranges_from_the_fermi_level": {"−1.5 to 0 eV": 0.61, "−0.3 to 0 eV": 0.23, "0 to 0.3 eV": 0.2, "0 to 1.5 eV": 0.38}, "shares_at_the_fermi_level_percent": {"As 4p": 54, "Co 3d": 25, "Ni 3d": 12, "As 4s": 5, "the rest": 4}, "states_at_the_fermi_level_per_eV_per_atom_of_its_element": {"Co 3d": 0.3, "Ni 3d": 0.15, "As 4s": 0.015, "As 4p": 0.16}}, "structure": {"cell": {"a": 4.881, "b": 3.36, "c": 5.794, "beta": 90.1}, "sites": [["Co", "1a", 0, 0, 0], ["Ni", "1h", 0.5, 0.5, 0.5], ["As", "2m", 0.1927, 0, 0.3645], ["As", "2n", 0.3006, 0.5, 0.8715]], "relaxed_in": "r²SCAN", "starting_structure": "a calculated one from the Materials Project"}, "ground_state": {"method": "r²SCAN", "program": "our DFT code", "energy_above_hull_meV_per_atom": 14, "magnetic_order": "none"}, "notes_on_the_results": {"notes": ["Within 1.5 eV of the Fermi level the density of states, per eV and atom and averaged over about 0.1 eV, is highest (1.13) at the lower end of that range. Within 1.5 eV of the Fermi level it is lowest (0.20) at +0.10 eV."]}, "run_times": {"this_property": ["Our DFT code, r²SCAN single point with density of states (6 atoms, 462 k-points, 3,360-point k-mesh for the density of states): 26 s on 16 vCPUs (AMD EPYC)."]}}